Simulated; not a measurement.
{"formula": "La4GeAsS2", "space_group": "P2/m", "property": "optical response and colour of a metal", "method": {"name": "r²SCAN+rVV10", "program": "dft", "known_error": "In our tests on 21 metals, its reflectance near 633 nm missed the measured one by 4 percentage points in the median, but by 19 to 28 in copper, TiN and AuAl₂, and in an earlier test by 38 in VN."}, "notes": ["The spectrum is that of independent particles, without local fields or spin–orbit coupling. The free electrons' damping isn't calculated, but taken as 0.1 eV. The transitions between bands are smeared by 0.1 eV, and their lifetimes, which would smooth peaks and dips, are left out.", "A reflectance is a flat surface's at normal incidence, and the colour is that of its mirror reflection in daylight. They and ε are means over polarisations. The film is free-standing and has that mean ε, and the sunlight is AM1.5G. The sphere is far smaller than the wavelength, and a value for a range is a mean over photon energy. The dip is the lowest clear local minimum from 390 to 750 nm, and its place is only rough.", "r²SCAN+rVV10 misplaces the f levels of La, so the transitions from or to them are unreliable.", "The lowest plasmon is taken as the first energy at which ε₁ rises through zero with an ε₂ under 2, or under 5 if that zero is sharp. The strongest peak of energy loss can lie far higher. Over 8 eV ε₁ often grazes zero, so the plasmon can be many eV wide, and another zero could have counted. Its energy hasn't been tested against measurement."], "values": {"unscreened_plasma_energy_of_free_electrons_eV": 3.26, "polarisation_of_plasmon_and_onset": "none, as they are those of the mean ε", "lowest_plasmon_eV": 11.76, "interband_onset_eV": null, "reflectance_percent": {"450 nm": 30, "550 nm": 27, "633 nm": 27, "650 nm": 28}, "permittivity_at_633_nm": {"ε1": 5.1, "ε2": 6.1}, "dip_in_reflectance": {"wavelength_nm": 610, "reflectance_percent": 27}, "interband_ε2": {"0.5 eV": 2.1, "0.75 eV": 1.9, "1 eV": 4.0, "1.25 eV": 7.0, "1.5 eV": 7.5, "2 eV": 5.8, "3 eV": 7.5, "5 eV": 6.9}, "colour_CIELAB": {"L*": 59, "a*": 2, "b*": -4, "C*": 4}, "sunlight_absorbed_by_an_opaque_piece_percent": 66, "daylight_through_a_10_nm_film_percent": 54, "width_of_hyperbolic_range_eV": 0.0, "absorption_of_a_small_sphere_in_water_um2_per_um3": {"400 to 700 nm": 13, "700 to 1350 nm": 8.6}, "mean_interband_ε2_from_800_to_2500_nm": 4.5}, "structure": {"cell": {"a": 7.372, "b": 4.301, "c": 7.45, "beta": 109.7}, "sites": [["La", "2m", 0.2494, 0, 0.7516], ["La", "2n", 0.2501, 0.5, 0.2489], ["Ge", "1a", 0, 0, 0], ["As", "1f", 0, 0.5, 0.5], ["S", "1e", 0.5, 0.5, 0], ["S", "1g", 0.5, 0, 0.5]], "relaxed_in": "r²SCAN+rVV10", "starting_structure": "a calculated one from the Alexandria database"}, "ground_state": {"method": "r²SCAN+rVV10", "program": "dft", "energy_above_hull_meV_per_atom": 13, "magnetic_order": "none"}, "notes_on_the_results": {"notes": ["The mean ε₁ first rises through zero at 0.89 eV, but with an ε₂ of 4.2 that is too damped to count as a plasmon. With such a loss a zero counts only if its width is under a fifth of its energy, and this one's width is 0.23 eV, which depends on the assumed damping. The lowest zero that is sharp, or has little loss, is the plasmon at 11.76 eV.", "Up to 8 eV, the mean ε₂ of the transitions between bands has 5 peaks, of which the lowest in energy and the most prominent are 7.6 at 1.4 eV, 7.6 at 2.9 eV, 8.0 at 4.4 eV and 7.8 at 6.2 eV. It is already over 1 at 0.3 eV, the lowest energy that is looked at, so no onset is given. A clear window, in which it stays under 1 just above the plasmon, is looked for only where the plasmon lies under 5 eV.", "Between 0.5 and 5 eV, a small sphere of it in water absorbs with its most prominent peak at 0.81 eV, where its cross-section for each volume is 22 μm² per μm³ and ε is −4.0 + 3.1i for the polarisation that absorbs most. By 5 eV that cross-section has risen further, to 40. The sphere's plasmon needs ε₁ near −3.5 and a small ε₂.", "From 6.73 eV to 7.21 eV, ε₁ is negative for one polarisation and positive for another, and that is the widest of several such stretches. But to count as hyperbolic it has to be larger in size than ε₂ in both, and no such range is 0.05 eV wide. Within that stretch it comes nearest at 7.03 eV, where ε is −0.75 + 7.3i along b and 0.77 + 7.2i perpendicular to the bc plane."]}, "run_times": {"this_property": ["r²SCAN+rVV10 single point with independent-particle optics (8 atoms, 250 k-points, 153 bands, k·p interpolation between the k-points): 43 s on 16 vCPUs (AMD EPYC)."]}}